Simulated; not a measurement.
{"formula": "CsZnScTe2Se", "space_group": "Cmcm", "property": "electric field gradients and quadrupole couplings", "method": {"name": "r²SCAN+rVV10", "program": "dft", "known_error": "In our tests on 74 crystals, 83 quadrupole couplings of various elements lay typically 10% from the measured ones, and within 25% four times in five, though small ones can be far off."}, "notes": ["The gradients are for atoms at rest. Vzz is the tensor's principal value of largest size. A coupling is the size of eQVzz/h, for the isotope's tabulated quadrupole moment Q (Stone, IAEA, INDC(NDS)-0833, 2021).", "Spin–orbit coupling is left out, which can move the gradients at and beside Te. In our tests it moved some heavy elements' by next to nothing, and Bi's in Bi₂Se₃ by over half.", "The remaining notes are on the crystal's structure and ground state.", "The gap in r²SCAN+rVV10 is typically 20 to 30% too narrow, by our tests.", "With spin–orbit coupling a gap in r²SCAN+rVV10 is usually too narrow, so it needn't be nearer the real one than the gap without."], "structure": {"cell": {"a": 4.155, "b": 16.461, "c": 10.866}, "sites": [["Cs", "4c", 0, 0.2646, 0.25], ["Zn", "4c", 0, 0.5379, 0.25], ["Sc", "4a", 0, 0, 0], ["Te", "8f", 0, 0.3785, 0.5465], ["Se", "4c", 0, 0.952, 0.25]], "relaxed_in": "r²SCAN+rVV10", "starting_structure": "a calculated one from the Open Quantum Materials Database"}, "values": {"sites": {"Cs": {"Vzz_1e21_V_per_m2": 7.29, "asymmetry": 0.01, "isotope": "133Cs", "quadrupole_coupling_size_MHz": 0.605, "highest_NQR_line_MHz": 0.13}, "Zn": {"Vzz_1e21_V_per_m2": -1.73, "asymmetry": 0.27, "isotope": "67Zn", "quadrupole_coupling_size_MHz": 5.1, "highest_NQR_line_MHz": 1.51}, "Sc": {"Vzz_1e21_V_per_m2": 2.17, "asymmetry": 0.38, "Vzz_axis": "towards a neighbouring Se", "isotope": "45Sc", "quadrupole_coupling_size_MHz": 11.6, "highest_NQR_line_MHz": 2.44}, "Te": {"Vzz_1e21_V_per_m2": 16.4, "asymmetry": 0.07}, "Se": {"Vzz_1e21_V_per_m2": 9.44, "asymmetry": 0.25}}}, "ground_state": {"method": "r²SCAN+rVV10", "program": "dft", "energy_above_hull_meV_per_atom": 16, "magnetic_order": "none"}, "run_times": {"this_property": ["r²SCAN+rVV10 single point with electric field gradients (12 atoms, 120 k-points): 25 s on 4 vCPUs (Intel Xeon)."]}}